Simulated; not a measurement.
{"material": "La(111) on La₂O₃(0001) (A-type sesquioxide structure)", "family": "metal films on oxides and halides", "design": {"metal": "La(111)", "substrate": "La2O3(0001)"}, "interface": "La(111) on La₂O₃(0001) (A-type sesquioxide structure)", "metal_structure": "fcc", "model": "A clean film on a clean face, at 0 K. It is strained to a common cell with at least six of its atoms to a layer, and never to a smaller one or a multiple of that, even where the two lattices match, so it usually meets the face at many different sites. The work of adhesion is the work to part them, or twice the metal's surface energy if that is less. The contact angle follows from it by the Young–Dupré equation.", "method": "r²SCAN+rVV10 with PAW at 450 eV, in the DFT code. The learned potential PET-MAD searched for the face's reconstruction and the film's placing, and DFT relaxed the lowest that it found, with the ceramic's lower half held and the film's outer layers rigid. There is no dipole correction. Each material's crystal and surface energy, and an insulator's band edges, were calculated once beforehand, and aren't among this design's timed runs.", "check_against_measurements": {"summary": "The work of adhesion was compared with published wetting, mostly read at second hand (Harding 1970, Ogino 1973, Li 1992, Gladkikh 2015, and others). Nearly all is of liquid drops, whose works were divided by 0.78, the median ratio of the liquids' measured tensions to the calculated surface energies. On 46 pairs, changes were 0.73 J/m² off, against 0.84 for predicting none, but changes of substrate alone were no better than predicting none, and Fe, Co and Ni on silica came out about 1 J/m² too low. So the least change is supported only for a change of metal. A single contact angle, fitted to all pairs, does better, at 0.60. Pairs that reacted in the laboratory were left out, though some are allowed here, such as Ti on MgO. The angle was not scored, and the height and the barrier are unchecked. Three pairs that were found later, on Y₂O₃ and BaTiO₃, were missed by 0.4 to 0.6 J/m², and leave those figures nearly as they are. Only 16 of the listed crystals were compared, so the rest are unchecked, as are films of Sb, Bi and compounds.", "properties": {"work of adhesion": {"bar": "missed, with an error in a change of 0.73 J/m² where at most 0.45 was allowed, and 73% of signs right where 80% were needed", "least_change_taken_as_resolved": "0.8 J/m²"}}, "failed": {"a work of adhesion's change between two substrates": "an error in a change of 0.68 J/m², against a bar of 0.45 and 0.60 for predicting no change"}}, "warnings": ["To fit the cell, the film is strained by over 7% in one direction, far more than a thick film would hold. The work to part is that strained film's, while the metal's surface energy, which sets the contact angle and caps the work of adhesion, is the unstrained one.", "A barrier below about 1 eV may be no barrier at all, since r²SCAN's Fermi level stops near its own conduction edge, which lies up to 0.8 eV below HSE06's."], "caution": "Some of these results are doubtful; see the notes after them.", "work_of_adhesion_J_per_m2": 1.26, "work_to_part_J_per_m2": 1.26, "work_to_part_before_sides_relax_J_per_m2": 1.63, "work_to_part_by_PET_MAD_J_per_m2": 1.25, "given_back_as_sides_relax_J_per_m2": {"film": 0.26, "ceramic": 0.11}, "contact_angle_degrees": 61, "metal_surface_energy_J_per_m2": 0.85, "ceramic_surface_energy_mean_of_both_faces_J_per_m2": 0.98, "first_layer_above_highest_ceramic_atom_angstrom": 2.25, "first_layer_to_nearest_ceramic_atom": {"La–O": {"least_angstrom": 2.36, "mean_angstrom": 2.5, "film_atoms": 9, "film_atoms_near_the_least": 8, "near_means_within_angstrom": 0.35}, "La–La": {"least_angstrom": 3.56, "mean_angstrom": 3.69, "film_atoms": 9, "film_atoms_near_the_least": 9, "near_means_within_angstrom": 0.35}}, "in_the_top_angstrom_of_a_cell_of_the_bare_face": "1 O and 1 La", "area_angstrom2": 106.9, "film_principal_strains": [0.0719, -0.0644], "angle_as_laid_between_film_shortest_in_plane_bond_and_face_shortest_repeat_degrees": 17.0, "k_mesh": [3, 3, 1], "electron_barrier_with_HSE06_edges_eV": 0.86, "ceramic_HSE06_gap_on_its_mesh_eV": 5.29, "barrier_range_over_the_middle_atoms_eV": 0.25, "barrier_definition": "The bulk's HSE06 conduction edge, lined up on the electrostatic potential at the slab's middle atoms, less the slab's r²SCAN+rVV10 Fermi level. The range is the span of those atoms' line-ups. That span is between single sites of a thin, relaxed slab, and isn't the mean's error. In 173 test designs the innermost atoms alone moved the mean by at most about 0.25 eV.", "bulk_HSE06_and_r2SCAN_edges_seconds_on_16_CPUs": 53, "structure_relaxed_by_PET_MAD": {"cell_angstrom": [[-9.822, -3.402, 0.0], [1.964, -10.207, 0.0], [0.0, 0.0, 32.862]], "elements": ["O", "O", "O", "O", "O", "O", "O", "O", "La", "La", "La", "La", "La", "La", "La", "La", "O", "O", "O", "O", "O", "O", "O", "O", "La", "La", "La", "La", "La", "La", "La", "La", "O", "O", "O", "O", "O", "O", "O", "O", "O", "O", "O", "O", "O", "O", "O", "O", "La", "La", "La", "La", "La", "La", "La", "La", "O", "O", "O", "O", "O", "O", "O", "O", "La", "La", "La", "La", "La", "La", "La", "La", "O", "O", "O", "O", "O", "O", "O", "O", "La", "La", "La", "La", "La", "La", "La", "La", "La", "La", "La", "La", "La", "La", "La", "La", "La", "La", "La", "La", "La", "La", "La", "La", "La", "La", "La", "La", "La", "La", "La", "La", "La", "La", "La", "La"], "positions_angstrom": [[-5.888, -7.935, 5.5], [-7.852, -4.532, 5.5], [-1.959, -7.935, 5.5], [-3.923, -4.532, 5.5], [-3.923, -11.337, 5.5], [0.006, -4.532, 5.5], [-1.959, -1.13, 5.5], [-7.852, -11.337, 5.5], [-3.911, -9.06, 6.103], [-5.876, -5.658, 6.103], [0.018, -9.06, 6.103], [-1.947, -5.658, 6.103], [-3.911, -2.256, 6.103], [-7.84, -9.06, 6.103], [0.018, -2.256, 6.103], [-5.876, -12.462, 6.103], [-5.912, -10.222, 7.606], [-7.876, -6.819, 7.606], [-1.983, -10.222, 7.606], [-3.948, -6.819, 7.606], [-5.912, -3.417, 7.606], [-0.019, -6.819, 7.606], [-1.983, -3.417, 7.606], [-0.019, -0.014, 7.606], [-5.889, -7.936, 9.084], [-7.853, -4.534, 9.084], [-1.96, -7.936, 9.084], [-3.925, -4.534, 9.084], [-3.925, -11.338, 9.084], [0.004, -4.534, 9.084], [-1.96, -1.131, 9.084], [-7.853, -11.338, 9.084], [-3.929, -9.073, 9.743], [-5.893, -5.67, 9.743], [-0.0, -9.073, 9.743], [-1.964, -5.67, 9.743], [-3.929, -2.268, 9.743], [-7.857, -9.073, 9.743], [-0.0, -2.268, 9.743], [-5.893, -12.475, 9.743], [-5.891, -7.94, 11.58], [-7.857, -4.539, 11.578], [-1.956, -7.936, 11.576], [-3.938, -4.542, 11.588], [-3.918, -11.341, 11.583], [0.0, -4.534, 11.581], [-1.961, -1.122, 11.592], [-7.853, -11.334, 11.577], [-3.922, -9.07, 12.16], [-5.905, -5.677, 12.157], [0.005, -9.057, 12.161], [-1.967, -5.668, 12.163], [-3.922, -2.273, 12.155], [-7.859, -9.068, 12.157], [-0.001, -2.268, 12.16], [-5.89, -12.474, 12.163], [-5.868, -10.212, 13.831], [-7.852, -6.808, 13.828], [-1.957, -10.183, 13.856], [-3.919, -6.844, 13.835], [-5.915, -3.389, 13.852], [0.006, -6.791, 13.842], [-1.996, -3.398, 13.794], [2.01, -10.172, 13.836], [-5.877, -7.952, 15.191], [-7.867, -4.546, 15.193], [-1.96, -7.93, 15.218], [-3.944, -4.535, 15.172], [-3.917, -11.341, 15.208], [-0.004, -4.544, 15.176], [-1.98, -1.111, 15.168], [-7.83, -11.337, 15.205], [-3.967, -9.124, 16.147], [-5.896, -5.703, 15.995], [0.045, -9.057, 16.023], [-1.997, -5.627, 15.981], [-3.91, -2.277, 16.049], [-7.788, -9.108, 16.111], [-0.044, -2.27, 15.929], [-5.857, -12.369, 16.177], [-7.953, -15.859, 18.308], [-15.681, -16.59, 18.512], [-11.91, -15.854, 18.402], [-6.461, -18.942, 18.489], [-13.81, -19.506, 18.368], [-9.844, -19.237, 18.369], [-7.583, -22.599, 18.39], [-13.667, -23.782, 18.121], [-11.046, -22.418, 18.583], [-9.792, -16.953, 21.393], [-6.569, -14.556, 21.271], [-13.505, -15.226, 21.183], [-9.178, -20.462, 21.311], [-6.152, -17.886, 21.354], [-12.575, -18.744, 21.199], [-8.431, -23.913, 21.304], [-5.424, -21.378, 21.343], [-12.691, -22.025, 21.324], [-11.671, -16.714, 24.342], [-8.616, -14.446, 24.342], [-5.56, -12.178, 24.342], [-11.016, -20.117, 24.342], [-7.961, -17.848, 24.342], [-4.905, -15.58, 24.342], [-10.362, -23.519, 24.342], [-7.306, -21.251, 24.342], [-4.25, -18.983, 24.342], [-7.16, -15.958, 27.362], [-13.926, -17.092, 27.362], [-10.871, -14.824, 27.362], [-6.506, -19.361, 27.362], [-13.272, -20.495, 27.362], [-10.216, -18.226, 27.362], [-5.851, -22.763, 27.362], [-12.617, -23.897, 27.362], [-9.561, -21.629, 27.362]]}, "structure_relaxed_by_DFT": {"cell_angstrom": [[-9.822, -3.402, 0.0], [1.964, -10.207, 0.0], [0.0, 0.0, 32.862]], "elements": ["O", "O", "O", "O", "O", "O", "O", "O", "La", "La", "La", "La", "La", "La", "La", "La", "O", "O", "O", "O", "O", "O", "O", "O", "La", "La", "La", "La", "La", "La", "La", "La", "O", "O", "O", "O", "O", "O", "O", "O", "O", "O", "O", "O", "O", "O", "O", "O", "La", "La", "La", "La", "La", "La", "La", "La", "O", "O", "O", "O", "O", "O", "O", "O", "La", "La", "La", "La", "La", "La", "La", "La", "O", "O", "O", "O", "O", "O", "O", "O", "La", "La", "La", "La", "La", "La", "La", "La", "La", "La", "La", "La", "La", "La", "La", "La", "La", "La", "La", "La", "La", "La", "La", "La", "La", "La", "La", "La", "La", "La", "La", "La", "La", "La", "La", "La"], "positions_angstrom": [[-5.888, -7.935, 5.5], [-7.852, -4.532, 5.5], [-1.959, -7.935, 5.5], [-3.923, -4.532, 5.5], [-3.923, -11.337, 5.5], [0.006, -4.532, 5.5], [-1.959, -1.13, 5.5], [-7.852, -11.337, 5.5], [-3.911, -9.06, 6.103], [-5.876, -5.658, 6.103], [0.018, -9.06, 6.103], [-1.947, -5.658, 6.103], [-3.911, -2.256, 6.103], [-7.84, -9.06, 6.103], [0.018, -2.256, 6.103], [-5.876, -12.462, 6.103], [-5.912, -10.222, 7.606], [-7.876, -6.819, 7.606], [-1.983, -10.222, 7.606], [-3.948, -6.819, 7.606], [-5.912, -3.417, 7.606], [-0.019, -6.819, 7.606], [-1.983, -3.417, 7.606], [-0.019, -0.014, 7.606], [-5.889, -7.936, 9.084], [-7.853, -4.534, 9.084], [-1.96, -7.936, 9.084], [-3.925, -4.534, 9.084], [-3.925, -11.338, 9.084], [0.004, -4.534, 9.084], [-1.96, -1.131, 9.084], [-7.853, -11.338, 9.084], [-3.929, -9.073, 9.743], [-5.893, -5.67, 9.743], [0.0, -9.073, 9.743], [-1.964, -5.67, 9.743], [-3.929, -2.268, 9.743], [-7.857, -9.073, 9.743], [0.0, -2.268, 9.743], [-5.893, -12.475, 9.743], [-5.885, -7.936, 11.522], [-7.858, -4.53, 11.532], [-1.961, -7.933, 11.534], [-3.933, -4.536, 11.528], [-3.913, -11.335, 11.533], [0.002, -4.52, 11.534], [-1.954, -1.114, 11.545], [-7.848, -11.332, 11.524], [-3.929, -9.069, 12.18], [-5.897, -5.676, 12.182], [0.014, -9.043, 12.184], [-1.964, -5.658, 12.181], [-3.913, -2.272, 12.184], [-7.851, -9.065, 12.179], [0.002, -2.257, 12.183], [-5.881, -12.462, 12.178], [-5.869, -10.202, 13.693], [-7.823, -6.807, 13.684], [-1.969, -10.191, 13.742], [-3.956, -6.8, 13.715], [-5.872, -3.386, 13.725], [0.021, -6.785, 13.67], [-1.995, -3.408, 13.661], [2.019, -10.136, 13.713], [-5.875, -7.932, 15.179], [-7.855, -4.512, 15.137], [-1.945, -7.913, 15.142], [-3.944, -4.529, 15.153], [-3.888, -11.301, 15.181], [-0.002, -4.512, 15.094], [-1.957, -1.068, 15.146], [-7.79, -11.318, 15.169], [-3.928, -9.063, 15.988], [-5.905, -5.67, 15.914], [0.048, -8.994, 15.85], [-1.96, -5.631, 15.827], [-3.897, -2.266, 15.932], [-7.853, -9.062, 15.936], [-0.015, -2.259, 15.748], [-5.804, -12.409, 16.007], [-7.896, -15.744, 18.195], [-15.684, -16.582, 18.35], [-11.788, -15.801, 18.293], [-6.472, -18.874, 18.312], [-13.79, -19.466, 18.312], [-9.83, -19.237, 18.25], [-7.634, -22.58, 18.256], [-13.69, -23.762, 17.981], [-11.074, -22.303, 18.377], [-9.736, -16.61, 21.342], [-6.731, -14.454, 21.502], [-13.588, -15.326, 21.299], [-9.101, -20.103, 21.467], [-6.271, -17.865, 21.363], [-12.675, -18.871, 21.376], [-8.612, -23.618, 21.567], [-5.357, -21.232, 21.43], [-12.488, -22.206, 21.369], [-11.758, -16.939, 24.374], [-8.703, -14.67, 24.374], [-5.647, -12.402, 24.374], [-11.104, -20.341, 24.374], [-8.048, -18.073, 24.374], [-4.992, -15.805, 24.374], [-10.449, -23.743, 24.374], [-7.393, -21.475, 24.374], [-4.338, -19.207, 24.374], [-7.248, -16.183, 27.394], [-14.014, -17.317, 27.394], [-10.958, -15.048, 27.394], [-6.593, -19.585, 27.394], [-13.359, -20.719, 27.394], [-10.303, -18.451, 27.394], [-5.938, -22.987, 27.394], [-12.704, -24.121, 27.394], [-9.648, -21.853, 27.394]]}, "notes_on_the_results": {"warnings": ["The first layer's atoms have moved sideways against one another by 1.0 Å in rms, so that layer has turned or rearranged under the rest of the film, and the results are for that structure. In PET-MAD this placing takes 1.25 J/m² to part, against a median of 1.25 for all 16.", "The ceramic's top, from which the height is taken, is at its highest O, and 0.23 Å above the bare face's. Of the atoms in its outer 1 Å, 5 of 8 O have risen by 0.14 to 0.23 Å. The rest have kept their heights within 0.1 Å.", "Relaxed from where they part, the two sides would give 1.35 J/m². The work to part is less, since a side lies lower when it's relaxed as it was first made."]}, "run_times": ["search of a film's placings with PET-MAD (116 atoms): 84 s on 16 vCPUs (Intel Xeon).", "r²SCAN+rVV10 relaxation of a slab, 5 runs (36 to 116 atoms): 41 to 1,287 s each on 16 vCPUs (AMD EPYC, Intel Xeon).", "r²SCAN+rVV10 levels of a slab (116 atoms): 189 s on 16 vCPUs (Intel Xeon)."]}